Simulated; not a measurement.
{"formula": "VWCr3", "space_group": "Cmcm", "property": "relaxed structure and formation energy", "method": {"name": "r²SCAN", "program": "dft", "known_error": "On magnetic metals in our tests, it missed measured formation enthalpies by 0.08 eV per atom and volumes by 2% on average. Its competing phases and elements may have used any of our builds. Put on one zero, their energies agreed within 0.13 meV per atom in nine of ten, but about one magnetic run in fifty ended in another state."}, "notes": ["A learned potential took the relaxation's first steps, and DFT finished it. No distortion of lower symmetry was looked for, except any that an order of spins or orbitals brings, so the crystal may be unstable against one.", "The values with spin–orbit coupling rest on a further run, with no atom moved and the spins started along c. All the others leave it out.", "The hull is built from a list of measured and predicted phases of these elements, in the same method. Most of those were relaxed by a learned potential and then loosely by DFT, which in a few left the potential's cell as it was.", "In our tests the cohesive energies of 22 transition metals missed by 0.4 eV per atom on average, and a compound carries its elements' errors in proportion.", "The states at the Fermi level are averaged over about 0.1 eV.", "A label such as Cr1 counts that element's sites, in the structure's order.", "The formation energy is relative to bcc V, bcc W and antiferromagnetic bcc Cr.", "Our list of phases has no other structure of this formula, so none was compared.", "r²SCAN puts the magnetic metals Cr, Fe and Co too low in energy beside many of their compounds, so one that has been made can seem unstable, most of all where that element is among its competing phases. In our tests, the formation energies of CoSb, Co₂P, Zr₂Co, HfCo₂, FeGe, FeSi and Cr₃Si lay about 0.1 to 0.2 eV per atom above measured ones, but those of Pt's alloys with Cr or Fe (CrPt₃, FePt, FePt₃ and Fe₃Pt) lay about as far below.", "r²SCAN can give a metal moments that are too large, or that the real one lacks, and can choose the wrong order."], "structure": {"cell": {"a": 4.196, "b": 14.929, "c": 4.196}, "sites": [["V", "4c", 0, 0.1503, 0.25], ["W", "4c", 0, 0.3488, 0.25], ["Cr", "4c", 0, 0.5486, 0.25], ["Cr", "4c", 0, 0.7502, 0.25], ["Cr", "4c", 0, 0.9519, 0.25]], "relaxed_in": "r²SCAN", "before_relaxation": {"source": "a calculated one from the Alexandria database", "space_group": "Cmcm", "cell": {"a": 4.167, "b": 14.795, "c": 4.18}, "sites": [["V", "4c", 0, 0.1493, 0.25], ["W", "4c", 0, 0.3503, 0.25], ["Cr", "4c", 0, 0.5469, 0.25], ["Cr", "4c", 0, 0.75, 0.25], ["Cr", "4c", 0, 0.9539, 0.25]]}}, "values": {"formation_energy_eV_per_atom": 0.068, "energy_above_hull_meV_per_atom": 101, "cohesive_energy_eV_per_atom": 4.55, "band_gap_eV": 0.0, "states_at_fermi_level_per_eV_per_atom": 0.39, "unenhanced_sommerfeld_coefficient_mJ_per_K2_per_mol_of_atoms": 0.91, "density_g_per_cm3": 9.87, "volume_Å3_per_atom": 13.14, "magnetic_order": "antiferromagnetic", "kind_of_order_is_decided_in_this_method": true, "net_moment_μB_per_formula_unit": 0.0, "formation_energy_with_spin_orbit_eV_per_atom": 0.073, "band_gap_with_spin_orbit_eV": 0.0, "states_at_fermi_level_with_spin_orbit_per_eV_per_atom": 0.39, "dimensions_of_bonding": 3, "is_polar": false, "nearest_neighbours_Å": {"Cr–Cr": 2.54, "W–Cr": 2.56, "V–Cr": 2.57}, "neighbours": {"V": "9 Cr (4 at 2.57, 4 at 2.59 and 1 at 2.96 Å) and 5 W (1 at 2.96 and 4 at 2.97 Å)", "W": "9 Cr (8 at 2.56 to 2.60 and 1 at 2.98 Å) and 5 V (1 at 2.96 and 4 at 2.97 Å)", "Cr1": "9 Cr (4 at 2.55, 4 at 2.97 and 1 at 3.01 Å), 2 V at 2.59 Å and 3 W (2 at 2.60 and 1 at 2.98 Å)", "Cr2": "4 W (2 at 2.56 and 2 at 2.57 Å), 4 V at 2.57 Å and 6 Cr (4 at 2.97 and 2 at 3.01 Å)", "Cr3": "9 Cr (4 at 2.54 to 2.55 and 5 at 2.97 to 3.01 Å), 3 V (2 at 2.59 and 1 at 2.96 Å) and 2 W at 2.60 Å"}, "lowest_mixture_of_other_formulas": [{"formula": "Cr", "share_of_atoms": 0.6}, {"formula": "VW", "space_group": "Imma", "share_of_atoms": 0.4, "formation_energy_eV_per_atom": -0.083, "structure_is_from": "OQMD"}], "energy_above_that_mixture_meV_per_atom": 101}, "run_times": {"relaxation_and_ground_state": ["The learned potential PET-OMat, first guess at the structure, which DFT may not use (10 atoms): 8 s on 4 vCPUs (Intel Xeon).", "r²SCAN single point, 41 runs (10 atoms): from 19 s (270 k-points, light settings) to 1.7 min (280 k-points, spin-polarised, light settings) on 4 vCPUs (Intel Xeon), summing to 38 min.", "r²SCAN single point, 32 runs (spin-polarised): from 22 s (20 atoms, 135 k-points, light settings) to 61 s (20 atoms, 144 k-points, light settings) on 16 vCPUs (Intel Xeon), summing to 20 min.", "r²SCAN relaxation, 9 runs: from 12 s (10 atoms, 336 k-points, 5 steps) to 78 s (10 atoms, 336 k-points, spin-polarised, 8 steps) on 16 vCPUs (Intel Xeon), summing to 6.2 min.", "r²SCAN single point (10 atoms, 216 k-points, spin-polarised, light settings): 2.3 min on 4 vCPUs (Intel Xeon).", "r²SCAN single point with band energies (20 atoms, 336 k-points, bands at 174 k-points, spin-polarised): 55 s on 16 vCPUs (Intel Xeon).", "r²SCAN single point with density of states (20 atoms, 96 k-points, 768-point k-mesh for the density of states, spin-polarised): 41 s on 16 vCPUs (Intel Xeon).", "r²SCAN+SOC single point with density of states (20 atoms, 96 k-points, 768-point k-mesh for the density of states): 4.4 min on 16 vCPUs (Intel Xeon).", "Together these used 11 vCPU-hours."]}}